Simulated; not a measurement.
{"formula": "YIn3Se6", "space_group": "P2_1/m", "property": "band gap", "method": {"name": "HSE06, without phonons or spin–orbit coupling, but for the values that name the coupling", "program": "dft", "known_error": "In our tests on 150 semiconductors to which it gave 1 to 4 eV, HSE06 missed the measured gap by 0.3 eV on average, and was up to about 1 eV too narrow in ionic ones."}, "notes": ["HSE06's band edges were sought on its k-mesh, at points where the ground state's bands lie at or near their edges, and where its own levels pointed to a narrower gap. So a place that symmetry doesn't fix is usually taken from those bands, and is only rough.", "Coordinates of k are in the reciprocal axes of the conventional cell."], "structure": {"cell": {"a": 11.321, "b": 4.01, "c": 11.721, "beta": 112.03}, "sites": [["Y", "2e", 0.2029, 0.25, 0.0496], ["In", "2e", 0.3339, 0.25, 0.4393], ["In", "2e", 0.5966, 0.25, 0.1698], ["In", "2e", 0.9779, 0.25, 0.7046], ["Se", "2e", 0.1057, 0.25, 0.4561], ["Se", "2e", 0.237, 0.25, 0.7974], ["Se", "2e", 0.5608, 0.25, 0.3949], ["Se", "2e", 0.5906, 0.25, 0.93], ["Se", "2e", 0.759, 0.25, 0.7464], ["Se", "2e", 0.9654, 0.25, 0.1012]], "relaxed_in": "r²SCAN+rVV10", "starting_structure": "a calculated one from the Alexandria database"}, "values": {"band_gap_eV": 1.0, "gap_type": "indirect", "valence_top_at": "near k = (0.47, 0.19, 0.01)", "conduction_bottom_at": "Γ", "least_direct_gap_eV": 1.28, "least_direct_gap_at": "Γ", "band_gap_with_spin_orbit_eV": 0.99}, "ground_state": {"method": "r²SCAN+rVV10", "program": "dft", "energy_above_hull_meV_per_atom": 26, "band_gap_eV": 0.72, "magnetic_order": "none"}, "notes_on_the_results": {"notes": ["The gap with spin–orbit coupling is HSE06's, less the 0.01 eV that the coupling takes from the gap in r²SCAN on this structure."]}, "run_times": {"this_property": ["HSE06 single point with band energies (20 atoms, 48 k-points, bands at 5 k-points): 65 s on 32 vCPUs (AMD EPYC).", "r²SCAN single point (20 atoms, 24 k-points): 18 s on 4 vCPUs (AMD EPYC).", "r²SCAN single point (20 atoms, 84 k-points): 17 s on 16 vCPUs (AMD EPYC).", "r²SCAN single point with band energies, 3 runs (20 atoms, 48 k-points): from 12 s (bands at 20 k-points) to 28 s (bands at 99 k-points) on 16 vCPUs (AMD EPYC), summing to 54 s.", "r²SCAN+SOC single point with band energies (20 atoms, 40 k-points, with a search for the band edges over many further k-points): 39 s on 16 vCPUs (AMD EPYC).", "Together these used 65 vCPU-minutes.", "Of these, the runs added for a study of the band edges with spin–orbit coupling (methods run: r²SCAN, r²SCAN+SOC) used 31 vCPU-minutes.", "A calculation may also rest on runs that weren't added for it."]}}